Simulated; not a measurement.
{"formula": "Sr2Zn3InSn4", "space_group": "P-4m2", "property": "plasma frequency and Fermi velocity", "method": {"name": "r²SCAN", "program": "The DFT code and BoltzTraP2 26.3.1", "known_error": "In our tests on 28 metals, its plasma frequencies missed the measured ones by 13% in the median and were mostly too high, most of all in the magnets Fe and FeSn, at 1.7 and 2.6 times the measured."}, "notes": ["The sums over the Fermi surface are at 300 K, without spin–orbit coupling. The plasma frequency is Drude's, unscreened. All electrons are taken to have one mean free path λ, which isn't calculated. Correlations that make electrons heavier are left out.", "The remaining notes are on the crystal's structure and ground state.", "r²SCAN puts grey tin, the reference for Sn, about 0.1 eV per atom too far below white tin, the metal (against the real difference in Mehl et al., arXiv:2010.07168). So a metal's formation energy can be about 0.1 eV too high for each Sn atom, as our fit to measured intermetallics also finds, with a wide scatter. That changes its energy above the hull only where elemental Sn is a competing phase."], "caution": "Some of these results are doubtful; see the notes after them.", "values": {"plasma_frequency_eV": 4.4, "rms_fermi_velocity_1e5_m_per_s": 10.1, "resistivity_times_mean_free_path_1e-16_ohm_m2": 29.1, "lowest_plasma_frequency_eV": 1.06, "highest_plasma_frequency_eV": 5.33, "resistivity_times_mean_free_path_along_best_axis_1e-16_ohm_m2": 20.2, "resistivity_times_mean_free_path_along_worst_axis_1e-16_ohm_m2": 268}, "structure": {"cell": {"a": 4.775, "c": 11.322}, "sites": [["Sr", "2g", 0, 0.5, 0.2561], ["Zn", "1a", 0, 0, 0], ["Zn", "2g", 0, 0.5, 0.6274], ["In", "1b", 0.5, 0.5, 0], ["Sn", "1c", 0.5, 0.5, 0.5], ["Sn", "1d", 0, 0, 0.5], ["Sn", "2g", 0, 0.5, 0.8587]], "relaxed_in": "r²SCAN", "starting_structure": "a calculated one from the Alexandria database"}, "ground_state": {"method": "r²SCAN", "program": "dft", "energy_above_hull_meV_per_atom": 29, "magnetic_order": "none"}, "notes_on_the_results": {"notes": ["The plasma frequency is 5.33 eV in the ab plane and 1.06 along c, with a root mean square of 4.40. On their own k-mesh, these sums have 0.19 states per eV and atom at the Fermi level.", "The resistivity times λ is 20.2 × 10⁻¹⁶ Ω m² in the ab plane and 268 along c, with a harmonic mean of 29.1.", "A check of the slopes at some points suggests that the interpolation makes the plasma frequency about 4% too low."]}, "run_times": {"this_property": ["r²SCAN single point with band energies (10 atoms, 192 k-points, bands at 40 k-points): 35 s on 4 vCPUs (AMD EPYC).", "r²SCAN single point with band energies, 16 runs (10 atoms, 192 k-points): from 17 s (bands at 92 k-points) to 1.7 min (bands at 2,436 k-points) on 16 vCPUs (AMD EPYC), summing to 15 min.", "BoltzTraP2, band interpolation and Boltzmann transport, 5 runs (10 atoms, 6 bands): from 6 s (40 irreducible k-points) to 21 s (1,350 irreducible k-points) on 4 vCPUs (AMD EPYC), summing to 52 s.", "BoltzTraP2, band interpolation and Boltzmann transport, 2 runs (10 atoms, 6 bands): 69 s (3,570 irreducible k-points) and 6.5 min (9,744 irreducible k-points) on 32 vCPUs (AMD EPYC).", "Together these used 8.2 vCPU-hours."]}}